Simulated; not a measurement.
{"material": "Pnma Co₂Si(101) on P4/mbm Nb₃B₂(111)", "family": "joints between two conductors", "design": {"substrate": "Nb3B2", "film": "Co2Si", "fit": 1}, "method": "One abrupt interface between two stoichiometric slabs in vacuum, at 0 K, with the film strained to the substrate. Indices are on the axes of each space group's standard setting. Each crystal was relaxed beforehand in r²SCAN+rVV10 in VASP. The learned potential PET-MAD ranked its faces and endings, and with D3 chose the arrangement, and but for magnetic metals and some other magnets set the film's thinning and inner displacements and each slab's far face, which DFT holds as they are. r²SCAN+rVV10 in our DFT code (PAW, 480 eV, dipole correction) relaxed up to 6 Å on each side of the interface, and the same atoms of each slab alone, for up to three pairs of endings. The values are those of the pair with the highest work of separation less the cost of its two cuts, which is the potential's less what the bare slabs gain in DFT.", "check_against_measurements": {"summary": "The works were compared with published values for 30 pairs. The 6 pairs of solid elements, whose values rest on estimated surface energies, were 0.27 J/m² off (root mean square), but the 24 of a metal on a carbide, nitride or boride, mostly measured as liquid drops and then raised by 28% (the median by which the solid metals' calculated surface energies exceed their liquids' measured surface tensions), were 1.3 J/m² too high on average, and their differences hardly beat predicting none (1.15 against 1.26 J/m²). The work functions of 41 faces, nearly all of elements, were 0.31 eV off, and 0.11 eV too low on average. Works between other compounds, and the distance, are unchecked. About a fifth of the library was added after this comparison: most of its magnets, ordered alloys and semimetals, every crystal of over 24 atoms, and those with Pr, Nd or a noble gas.", "properties": {"work of separation": {"bar": "missed, with an error in a change of 1.18 J/m², against a bar of 0.45 and 1.44 for predicting no change", "least_change_taken_as_resolved": "1.45 J/m²"}, "contact potential": {"bar": "missed, with an error in a change of 0.41 eV, against a bar of 0.30 and 0.82 for predicting no change", "least_change_taken_as_resolved": "0.45 eV"}}}, "warnings": ["Co₂Si is taken to have no magnetic order, and so has no spin here, whether or not r²SCAN would give it a moment.", "Nothing tests how far the two crystals would react in time, or whether this interface could be grown. Other faces, endings or oxygen contents can give very different values."], "caution": "Some of these results are doubtful; see the notes after them.", "substrate": {"formula": "Nb3B2", "space_group": "P4/mbm", "lattice_lengths_A": [6.195, 6.195, 3.289], "face": "(111)", "cells_in_the_ending": 1, "outer_planes_before_relaxing": "NbB, Nb₄ at 0.9 Å, NbB at 1.8 Å, B₂ at 2.3 Å", "on_the_relaxed_bare_face": "each element's outermost atom lies at a depth of 0.0 Å for Nb and 0.2 Å for B", "bare_work_function_eV": 4.1}, "film": {"formula": "Co2Si", "space_group": "Pnma", "lattice_lengths_A": [4.798, 3.659, 6.982], "face": "(101)", "cells_in_the_ending": 1, "outer_planes_before_relaxing": "Co, Co₂Si at 0.5 Å, Co at 0.9 Å, Si at 1.2 Å", "on_the_relaxed_bare_face": "each element's outermost atom lies at a depth of 0.0 Å for Co and 0.1 Å for Si", "note": "The lattice lengths are the unstrained crystal's, and the bare levels the strained film's.", "bare_work_function_eV": 4.92}, "fit": "3 cells of Co₂Si(101) on 2 of Nb₃B₂(111), with [10-1] along [1-10], in 96.0 Å² and 208 atoms; the film is strained by +3.4% and −0.2% in the plane and −1.1% along its normal", "values": {"work_of_separation_J_per_m2": 5.05, "shortest_distance_across_A": 1.98, "contact_potential_eV": 0.82}, "standard_errors": {"work_of_separation_J_per_m2": 0.06, "contact_potential_eV": 0.03, "shortest_distance_across_A": 0.02}, "definitions": {"work_of_separation_J_per_m2": "The energy to part the interface into two relaxed slabs, with the film still strained.", "shortest_distance_across_A": "The shortest distance between an atom of the substrate and one of the film.", "contact_potential_eV": "The film's work function less the substrate's, on the bare faces that join.", "standard_errors": "Rough allowances for tied endings, a field in a slab, charge in r²SCAN's bands or a semimetal's gap on the k-mesh. They aren't statistical, and leave out the method's own error."}, "search": ["the learned potential PET-MAD, with D3's dispersion, relaxed 72 placings of 9 pairs of endings, and has a work of separation of 5.46 J/m² for this one", "Nb₃B₂ ends, before relaxing and in one cell of its face, in NbB, Nb₄ at 0.9 Å, NbB at 1.8 Å, B₂ at 2.3 Å", "Co₂Si ends, before relaxing and in one cell of its face, in Co, Co₂Si at 0.5 Å, Co at 0.9 Å, Si at 1.2 Å"], "other_endings": ["in the same DFT with Nb₃B₂ ending in B, Nb₄ at 0.8 Å, NbB at 1.6 Å, B₂ at 2.1 Å, which ranks 0.02 J/m² behind: contact potential +0.75 eV and work of separation 5.17 J/m², with a bare work function of 4.16 eV for Nb₃B₂ and Co–B nearest across (its joined cell's furthest atom, of Co, moved 1.09 Å)", "in the same DFT with Nb₃B₂ ending in B₂, NbB at 0.5 Å, Nb₄ at 1.3 Å, NbB at 2.2 Å, which ranks 0.19 J/m² behind: contact potential +0.07 eV and work of separation 4.86 J/m², with a bare work function of 4.85 eV for Nb₃B₂ and Co–B nearest across (its joined cell's furthest atom, of B, moved 0.46 Å)", "another pair of endings ties with the first, in this ranking or in the potential's alone, so its values could have come first"], "bonding": "shortest distance across 1.98 Å (Co–B, the film's atom first); contacts within 1.17 times their covalent radii and 0.7 Å of both atoms' shortest: Co–B 6.3 per nm² at 1.98–2.18 Å, Si–B 1.0 per nm² at 2.21 Å, Co–Nb 32.3 per nm² at 2.45–3.12 Å, Si–Nb 15.6 per nm² at 2.53–2.95 Å", "structure": {"cell_A": [[5.472, 6.842, 0.0], [-8.556, 6.842, 0.0], [0.0, 0.0, 38.4]], "symbols": "B B Nb B Nb Nb Nb Nb B Nb B B Nb B Nb Nb Nb Nb B Nb B B Nb B Nb Nb Nb Nb B Nb B B Nb B Nb Nb Nb Nb B Nb B B Nb B Nb Nb Nb Nb B Nb B B Nb B Nb Nb Nb Nb B Nb B B Nb B Nb Nb Nb Nb B Nb B B Nb B Nb Nb Nb Nb B Nb B B Nb B Nb Nb Nb Nb B Nb B B Nb B Nb Nb Nb Nb B Nb Co Si Co Co Co Si Si Co Co Co Si Co Co Si Co Co Co Si Si Co Co Co Si Co Co Si Co Co Co Si Si Co Co Co Si Co Co Si Co Co Co Si Si Co Co Co Si Co Co Si Co Co Co Si Si Co Co Co Si Co Co Si Co Co Co Si Si Co Co Co Si Co Co Si Co Co Co Si Si Co Co Co Si Co Co Si Co Co Co Si Si Co Co Co Si Co Co Si Co Co Co Si Si Co Co Co Si Co", "substrate_atoms": 100, "positions_from_the_learned_potential_A": [[-7.28, 7.56, 7.26], [-6.24, 8.87, 7.26], [0.16, 2.68, 7.54], [-3.26, 11.03, 7.76], [-4.0, 8.71, 8.17], [0.38, 5.41, 8.17], [4.89, 6.54, 8.34], [2.9, 4.05, 8.33], [2.57, 6.36, 9.13], [-6.43, 7.94, 9.41], [-0.25, 1.79, 9.66], [0.94, 3.27, 9.66], [-2.92, 10.75, 10.07], [3.69, 5.46, 10.22], [-5.45, 9.97, 10.95], [-1.18, 6.55, 10.96], [-3.71, 7.77, 10.98], [1.35, 5.33, 10.98], [-6.03, 7.63, 11.76], [0.56, 2.36, 11.92], [-3.31, 9.88, 12.29], [-0.62, 4.48, 12.29], [4.07, 5.16, 12.66], [2.12, 6.72, 12.84], [1.54, 4.38, 13.6], [-2.74, 7.8, 13.6], [-5.27, 9.02, 13.6], [-0.21, 6.57, 13.6], [0.96, 2.03, 14.36], [-2.54, 10.44, 14.53], [-4.86, 11.12, 14.9], [-3.71, 12.56, 14.91], [2.52, 6.41, 15.28], [-6.45, 7.96, 15.48], [-0.01, 5.63, 16.23], [-4.3, 9.03, 16.23], [1.73, 3.42, 16.21], [-0.21, 0.98, 16.23], [-0.6, 3.29, 16.98], [-4.09, 11.68, 17.13], [2.12, 5.53, 17.53], [-3.71, 6.97, 17.54], [-6.03, 7.63, 17.94], [0.57, 2.37, 18.07], [0.01, 0.04, 18.91], [2.71, 3.42, 18.84], [0.19, 4.66, 18.8], [-3.31, 9.05, 18.83], [-3.77, 11.37, 19.5], [2.88, 6.04, 19.66], [-0.27, 7.56, 7.26], [0.78, 8.87, 7.26], [-1.38, 9.52, 7.54], [-1.72, 4.19, 7.76], [3.02, 8.71, 8.17], [-6.63, 5.41, 8.17], [-2.12, 6.54, 8.34], [-4.11, 4.05, 8.33], [-4.44, 6.36, 9.13], [0.59, 7.94, 9.41], [-1.79, 8.63, 9.66], [-0.61, 10.11, 9.66], [-1.38, 3.91, 10.07], [-3.32, 5.46, 10.22], [-3.91, 3.13, 10.95], [-2.72, 13.39, 10.96], [3.3, 7.77, 10.98], [-5.66, 5.33, 10.98], [0.98, 7.63, 11.76], [-0.98, 9.2, 11.92], [-1.77, 3.04, 12.29], [-2.16, 11.32, 12.29], [-2.94, 5.16, 12.66], [-4.89, 6.72, 12.84], [-5.47, 4.38, 13.6], [4.28, 7.8, 13.6], [1.75, 9.02, 13.6], [-7.22, 6.57, 13.6], [-0.58, 8.88, 14.36], [-1.0, 3.6, 14.54], [-3.32, 4.28, 14.91], [-2.17, 5.72, 14.91], [-4.5, 6.4, 15.29], [0.57, 7.96, 15.48], [-7.03, 5.63, 16.25], [2.72, 9.04, 16.26], [0.19, 10.26, 16.23], [-1.76, 7.82, 16.22], [-2.15, 10.14, 16.98], [-2.54, 4.84, 17.15], [-4.89, 5.5, 17.54], [3.32, 6.98, 17.54], [0.98, 7.65, 17.91], [-1.01, 9.21, 18.06], [-1.52, 6.91, 18.91], [1.13, 10.22, 18.92], [-1.41, 11.47, 18.86], [-1.71, 2.25, 18.88], [-2.17, 4.54, 19.5], [-4.08, 6.06, 19.67], [-0.56, 7.41, 31.14], [-4.96, 4.84, 30.92], [-2.71, 4.73, 30.84], [-2.9, 7.41, 30.81], [1.09, 9.49, 30.61], [-1.3, 9.41, 30.44], [-1.54, 6.19, 29.48], [-4.01, 6.03, 29.15], [-0.01, 8.1, 28.9], [-0.26, 10.72, 28.85], [-3.44, 3.82, 28.7], [-2.51, 7.9, 28.35], [-2.19, 5.38, 27.48], [-1.26, 9.47, 27.18], [1.03, 9.4, 27.04], [-4.69, 5.18, 26.99], [-0.66, 7.28, 26.7], [-3.21, 7.03, 26.36], [-3.31, 3.97, 25.56], [-0.36, 10.62, 25.21], [-1.79, 5.86, 25.06], [-2.03, 8.52, 24.99], [0.22, 8.45, 24.74], [-4.31, 5.66, 24.51], [1.25, 10.19, 23.38], [-3.1, 7.25, 23.48], [-0.89, 7.1, 23.13], [-1.2, 9.77, 22.94], [-2.37, 4.85, 23.06], [-0.2, 11.08, 21.31], [0.3, 8.55, 21.9], [-2.92, 7.9, 21.3], [-3.31, 3.84, 21.06], [-4.27, 5.72, 22.12], [-1.84, 5.88, 21.22], [-0.91, 9.14, 20.15], [-3.42, 9.69, 31.14], [-7.81, 7.12, 30.92], [-5.56, 7.01, 30.84], [-5.75, 9.7, 30.81], [-1.76, 11.77, 30.61], [-4.15, 11.69, 30.44], [-4.39, 8.47, 29.48], [-6.86, 8.31, 29.15], [-2.86, 10.38, 28.9], [-3.11, 13.0, 28.85], [-6.29, 6.1, 28.7], [-5.36, 10.18, 28.35], [-5.04, 7.66, 27.48], [-4.11, 11.75, 27.18], [-1.83, 11.68, 27.04], [-7.54, 7.46, 26.99], [-3.52, 9.56, 26.7], [-6.06, 9.31, 26.36], [-6.19, 6.23, 25.55], [-3.15, 12.9, 25.29], [-4.66, 8.17, 25.01], [-4.87, 10.81, 25.02], [-2.56, 10.74, 24.79], [-7.13, 7.96, 24.47], [-6.64, 5.44, 23.27], [-5.89, 9.65, 23.36], [-3.65, 9.49, 23.16], [-3.79, 11.98, 23.23], [-5.36, 7.58, 22.79], [-7.74, 7.3, 22.38], [-2.63, 10.27, 21.23], [-4.89, 10.68, 21.25], [-6.39, 6.47, 20.77], [1.01, 2.09, 20.15], [-5.21, 8.36, 20.64], [-3.18, 12.47, 21.04], [2.29, 5.13, 31.14], [-2.11, 2.56, 30.92], [0.14, 2.45, 30.84], [-0.05, 5.13, 30.81], [3.95, 7.2, 30.61], [1.55, 7.13, 30.44], [1.31, 3.91, 29.48], [-1.16, 3.75, 29.15], [2.84, 5.82, 28.9], [2.59, 8.44, 28.85], [-0.59, 1.54, 28.7], [0.34, 5.62, 28.35], [0.66, 3.1, 27.48], [1.59, 7.19, 27.18], [3.88, 7.12, 27.04], [-1.84, 2.9, 26.99], [2.19, 5.0, 26.7], [-0.36, 4.75, 26.36], [-0.38, 1.73, 25.7], [2.48, 8.4, 25.27], [1.09, 3.62, 24.98], [0.82, 6.22, 24.97], [3.12, 6.18, 24.83], [-1.34, 3.36, 24.56], [-1.07, 0.89, 23.7], [-0.12, 4.97, 23.27], [2.11, 4.94, 23.1], [1.79, 7.54, 23.14], [0.43, 2.74, 22.75], [-2.24, 2.49, 22.59], [3.4, 6.44, 22.09], [0.46, 6.22, 21.14], [-0.98, 1.28, 21.14], [-0.86, 3.78, 21.04], [1.4, 4.16, 21.11], [2.02, 8.16, 20.62]], "relaxed_positions_A": [[-7.28, 7.56, 7.26], [-6.24, 8.87, 7.26], [0.16, 2.68, 7.54], [-3.26, 11.03, 7.76], [-4.0, 8.71, 8.17], [0.38, 5.41, 8.17], [4.89, 6.54, 8.34], [2.9, 4.05, 8.33], [2.57, 6.36, 9.13], [-6.43, 7.94, 9.41], [-0.25, 1.79, 9.66], [0.94, 3.27, 9.66], [-2.92, 10.75, 10.07], [3.69, 5.46, 10.22], [-5.45, 9.97, 10.95], [-1.18, 6.55, 10.96], [-3.71, 7.77, 10.98], [1.35, 5.33, 10.98], [-6.03, 7.63, 11.76], [0.56, 2.36, 11.92], [-3.31, 9.88, 12.29], [-0.62, 4.48, 12.29], [4.07, 5.16, 12.66], [2.12, 6.72, 12.84], [1.54, 4.38, 13.6], [-2.74, 7.8, 13.6], [-5.27, 9.02, 13.6], [-0.21, 6.57, 13.6], [0.96, 2.03, 14.36], [-2.53, 10.44, 14.54], [-4.86, 11.11, 14.91], [-3.7, 12.56, 14.9], [2.52, 6.4, 15.28], [-6.44, 7.95, 15.48], [-0.0, 5.63, 16.23], [-4.29, 9.02, 16.23], [1.74, 3.4, 16.21], [-0.2, 0.97, 16.23], [-0.6, 3.28, 16.98], [-4.08, 11.68, 17.13], [2.14, 5.5, 17.52], [-3.69, 6.97, 17.55], [-6.04, 7.63, 17.94], [0.58, 2.35, 18.08], [0.02, 0.04, 18.92], [2.72, 3.41, 18.83], [0.21, 4.64, 18.81], [-3.3, 9.05, 18.84], [-3.76, 11.35, 19.51], [2.9, 6.03, 19.64], [-0.27, 7.56, 7.26], [0.78, 8.87, 7.26], [-1.38, 9.52, 7.54], [-1.72, 4.19, 7.76], [3.02, 8.71, 8.17], [-6.63, 5.41, 8.17], [-2.12, 6.54, 8.34], [-4.11, 4.05, 8.33], [-4.44, 6.36, 9.13], [0.59, 7.94, 9.41], [-1.79, 8.63, 9.66], [-0.61, 10.11, 9.66], [-1.38, 3.91, 10.07], [-3.32, 5.46, 10.22], [-3.91, 3.13, 10.95], [-2.72, 13.39, 10.96], [3.3, 7.77, 10.98], [-5.66, 5.33, 10.98], [0.98, 7.63, 11.76], [-0.98, 9.2, 11.92], [-1.77, 3.04, 12.29], [-2.16, 11.32, 12.29], [-2.94, 5.16, 12.66], [-4.89, 6.72, 12.84], [-5.47, 4.38, 13.6], [4.28, 7.8, 13.6], [1.75, 9.02, 13.6], [-7.22, 6.57, 13.6], [-0.58, 8.88, 14.36], [-0.99, 3.6, 14.54], [-3.32, 4.27, 14.91], [-2.16, 5.72, 14.91], [-4.5, 6.39, 15.3], [0.58, 7.96, 15.48], [-7.02, 5.63, 16.25], [2.72, 9.03, 16.26], [0.19, 10.25, 16.24], [-1.75, 7.81, 16.23], [-2.14, 10.12, 16.97], [-2.53, 4.84, 17.15], [-4.88, 5.48, 17.55], [3.34, 6.97, 17.54], [0.98, 7.64, 17.88], [-0.99, 9.21, 18.08], [-1.49, 6.92, 18.91], [1.15, 10.21, 18.91], [-1.4, 11.47, 18.86], [-1.71, 2.22, 18.89], [-2.18, 4.54, 19.52], [-4.06, 6.05, 19.68], [-0.56, 7.39, 31.19], [-4.95, 4.83, 30.97], [-2.7, 4.71, 30.89], [-2.89, 7.4, 30.86], [1.1, 9.47, 30.66], [-1.29, 9.4, 30.49], [-1.53, 6.18, 29.53], [-4.0, 6.01, 29.2], [-0.01, 8.08, 28.95], [-0.25, 10.71, 28.9], [-3.43, 3.8, 28.75], [-2.5, 7.89, 28.4], [-2.18, 5.37, 27.53], [-1.25, 9.45, 27.22], [1.03, 9.39, 27.08], [-4.68, 5.16, 27.04], [-0.66, 7.27, 26.74], [-3.2, 7.02, 26.4], [-3.31, 3.95, 25.59], [-0.35, 10.6, 25.28], [-1.78, 5.86, 25.11], [-2.01, 8.52, 25.04], [0.23, 8.44, 24.77], [-4.29, 5.66, 24.55], [1.26, 10.17, 23.42], [-3.08, 7.24, 23.51], [-0.87, 7.07, 23.18], [-1.2, 9.78, 22.94], [-2.35, 4.86, 23.09], [-0.18, 11.09, 21.32], [0.31, 8.53, 21.96], [-2.92, 7.91, 21.32], [-3.31, 3.81, 21.09], [-4.27, 5.73, 22.14], [-1.84, 5.89, 21.24], [-0.84, 9.1, 20.18], [-3.41, 9.68, 31.19], [-7.8, 7.11, 30.97], [-5.56, 7.0, 30.89], [-5.74, 9.68, 30.86], [-1.75, 11.75, 30.66], [-4.15, 11.68, 30.49], [-4.38, 8.46, 29.53], [-6.85, 8.29, 29.2], [-2.86, 10.36, 28.95], [-3.1, 12.99, 28.9], [-6.28, 6.08, 28.75], [-5.35, 10.17, 28.4], [-5.03, 7.65, 27.53], [-4.1, 11.73, 27.22], [-1.82, 11.67, 27.08], [-7.54, 7.44, 27.04], [-3.51, 9.55, 26.74], [-6.05, 9.3, 26.4], [-6.18, 6.21, 25.59], [-3.15, 12.88, 25.35], [-4.64, 8.17, 25.06], [-4.85, 10.8, 25.07], [-2.54, 10.73, 24.8], [-7.12, 7.94, 24.49], [-6.63, 5.45, 23.35], [-5.88, 9.63, 23.4], [-3.65, 9.48, 23.19], [-3.77, 11.98, 23.25], [-5.35, 7.57, 22.84], [-7.76, 7.28, 22.4], [-2.61, 10.25, 21.21], [-4.86, 10.64, 21.26], [-6.39, 6.47, 20.82], [1.02, 2.05, 20.17], [-5.19, 8.34, 20.68], [-3.18, 12.45, 21.05], [2.3, 5.11, 31.19], [-2.1, 2.55, 30.97], [0.15, 2.43, 30.89], [-0.04, 5.12, 30.86], [3.95, 7.19, 30.66], [1.56, 7.12, 30.49], [1.32, 3.9, 29.53], [-1.15, 3.73, 29.2], [2.85, 5.8, 28.95], [2.6, 8.42, 28.9], [-0.58, 1.52, 28.75], [0.35, 5.61, 28.4], [0.67, 3.09, 27.53], [1.6, 7.17, 27.22], [3.89, 7.11, 27.08], [-1.83, 2.88, 27.04], [2.2, 4.99, 26.74], [-0.35, 4.74, 26.4], [-0.38, 1.72, 25.72], [2.49, 8.37, 25.33], [1.11, 3.6, 25.03], [0.83, 6.21, 25.01], [3.12, 6.16, 24.87], [-1.34, 3.37, 24.61], [-1.07, 0.87, 23.74], [-0.1, 4.96, 23.31], [2.14, 4.91, 23.14], [1.82, 7.52, 23.17], [0.43, 2.74, 22.77], [-2.22, 2.5, 22.62], [3.41, 6.42, 22.09], [0.48, 6.18, 21.18], [-1.0, 1.27, 21.17], [-0.85, 3.82, 21.07], [1.43, 4.12, 21.13], [1.98, 8.13, 20.64]], "largest_force_eV_per_A": 0.032}, "notes_on_the_results": {"warnings": ["The joined cell has rearranged, moving an atom of Si in Co₂Si by 1.5 Å, and another search could end elsewhere.", "Co₂Si relaxed to a volume 6% under that of the measured structure from which it started."]}, "run_times": ["structure search with the learned potential PET-MAD and D3 (208 atoms): 611 s on 16 vCPUs (Intel Xeon).", "r²SCAN+rVV10 relaxation of a slab in our DFT code, 7 runs (100 to 208 atoms): 116 to 926 s each on 16 vCPUs (Intel Xeon).", "r²SCAN+rVV10 single point of a slab in our DFT code, 3 runs (208 atoms): 393 to 521 s each on 60 vCPUs (Intel Xeon).", "r²SCAN+rVV10 single point of a slab in our DFT code, 4 runs (100 to 108 atoms): 86 to 183 s each on 16 vCPUs (Intel Xeon)."]}